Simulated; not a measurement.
{"formula": "ThP2S6", "space_group": "P4_2/m", "property": "spin–orbit splittings at the band edges", "method": {"name": "r²SCAN with spin–orbit coupling", "program": "dft", "known_error": "In our tests on 11 semiconductors with no atom heavier than tellurium, r²SCAN's split-off energies were typically 5% under the measured ones (in Carrier and Wei, arXiv:cond-mat/0403409), while its gaps are usually too narrow, and its spin splittings have had only one test against measurement (Sakano et al., arXiv:1205.3005)."}, "notes": ["The bands, and so the gap, were made self-consistent with spin–orbit coupling, with no atom moved.", "The crystal has an inversion, which with time reversal keeps every level twofold, so no band's spins are split.", "Coordinates of k are in the reciprocal axes of the conventional cell.", "The remaining notes are on the crystal's structure and ground state.", "The gap in r²SCAN+rVV10 is typically 20 to 30% too narrow, by our tests."], "structure": {"cell": {"a": 6.887, "c": 9.926}, "sites": [["Th", "2e", 0, 0, 0.25], ["P", "4j", 0.0631, 0.3501, 0], ["S", "4j", 0.1787, 0.8237, 0], ["S", "8k", 0.2205, 0.3251, 0.1697]], "relaxed_in": "r²SCAN+rVV10", "starting_structure": "a calculated one from the Materials Project"}, "values": {"r²SCAN_gap_without_the_coupling_eV": 2.95, "r²SCAN_gap_with_the_coupling_eV": 2.96, "valence_top_at": "R", "conduction_bottom_at": "near k = (0.04, 0.17, 0)", "valence_spin_splitting_meV": 0, "valence_spin_splitting_coefficient_α_eV_Å": 0, "conduction_spin_splitting_meV": 0, "conduction_spin_splitting_coefficient_α_eV_Å": 0}, "ground_state": {"method": "r²SCAN+rVV10", "program": "dft", "energy_above_hull_meV_per_atom": 0, "magnetic_order": "none"}, "notes_on_the_results": {"notes": ["Without the coupling, the valence edge at R has three levels within 246 meV. With it, the second pair of levels there lies 105 meV lower than the first, and the third 254 meV lower. The closest fit to one threefold level has a split-off energy of 54 meV. That doesn't count as a value, since unrelated levels can fit an energy so far under their spread by chance.", "Without the coupling, the conduction edge isn't a threefold level that lies clear of the other bands, so it gets no split-off energy."]}, "run_times": {"this_property": ["r²SCAN single point, 2 runs (18 atoms): 13 s (36 k-points) and 20 s (96 k-points) on 4 vCPUs (AMD EPYC).", "r²SCAN single point with band energies, 3 runs (18 atoms, 36 k-points): from 6 s (bands at 30 k-points) to 10 s (bands at 29 k-points) on 16 vCPUs (AMD EPYC), summing to 24 s.", "r²SCAN+SOC single point with band energies (18 atoms, 36 k-points, with a search for the band edges over many further k-points): 18 s on 16 vCPUs (AMD EPYC).", "Together these used 13 vCPU-minutes."]}}